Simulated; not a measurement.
{"formula": "Be2TeSe", "space_group": "P-4m2", "property": "electronic permittivity and Born charges", "method": {"name": "HSE06 perturbation theory, with the ions held, on the structure from r²SCAN", "program": "dft", "known_error": "In our tests of HSE06 on 19 crystals without moments, the electronic permittivity was typically 2% from the measured one, and at worst 35% too low."}, "notes": ["The indices and the reflectance, at normal incidence, hold well below the gap and above the vibrations, and the polarisability is by Clausius and Mossotti's relation. A single permittivity is a mean over directions, and the single index and the reflectance follow from the mean electronic permittivity. The principal indices are listed lowest first, and the birefringence is their spread.", "Tensors have x along a and y in the plane of a and b, and a Born tensor is that of the atom at its site's listed position, with a row for each direction of the field.", "The structure's stability wasn't tested in HSE06.", "The values leave out spin–orbit coupling.", "The remaining notes are on the crystal's structure and ground state.", "The gap in r²SCAN is typically 20 to 30% too narrow, by our tests.", "With spin–orbit coupling a gap in r²SCAN is usually too narrow, so it needn't be nearer the real one than the gap without."], "structure": {"cell": {"a": 3.834, "c": 5.407}, "sites": [["Be", "2g", 0, 0.5, 0.2705], ["Te", "1a", 0, 0, 0], ["Se", "1c", 0.5, 0.5, 0.5]], "relaxed_in": "r²SCAN", "starting_structure": "a calculated one from the Open Quantum Materials Database"}, "values": {"electronic_permittivity": 6.23, "refractive_index": 2.5, "principal_refractive_indices": [2.495, 2.497, 2.497], "birefringence": 0.002, "reflectance_below_the_gap": 0.183, "electronic_polarisability_Å3_per_formula_unit": 12.1, "electronic_permittivity_tensor": [[6.23, 0, 0], [0, 6.23, 0], [0, 0, 6.22]], "born_charges_e": [{"site": "Be", "mean": 1.53, "tensor": [[1.65, 0, 0], [0, 1.41, 0], [0, 0, 1.55]]}, {"site": "Te", "mean": -1.3, "tensor": [[-1.21, 0, 0], [0, -1.21, 0], [0, 0, -1.47]]}, {"site": "Se", "mean": -1.77, "tensor": [[-1.85, 0, 0], [0, -1.85, 0], [0, 0, -1.62]]}]}, "ground_state": {"method": "r²SCAN", "program": "dft", "energy_above_hull_meV_per_atom": 42, "magnetic_order": "none"}, "run_times": {"this_property": ["HSE06 single point (4 atoms, 64 k-points): 8 s on 16 vCPUs (AMD EPYC).", "HSE06 DFPT permittivity and Born charges with their ground state (4 atoms, 64 k-points, 240-point k-mesh for the field's response in a reduced basis, 768-point k-mesh for the sum of the electric susceptibility, 3×3×3 k-mesh for the exact exchange in that response): 3.4 min on 32 vCPUs (AMD EPYC).", "Together these used 1.8 vCPU-hours."]}}